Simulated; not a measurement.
{"formula": "Sn3(PO4)F3", "space_group": "R3", "property": "vacancy", "of": {"defect": "F vacancy", "charge": 0}, "method": {"name": "r²SCAN supercell, relaxed in a fixed cell", "program": "dft", "known_error": "In 25 pure metals the vacancy's energy was 0.3 eV from the measured one on average and up to 1.1 eV off, and five vacancies other than O's in compounds with a gap were 0.2 to 1.1 eV too low; no alloy or metallic compound was checked, and of magnetic compounds only two oxides, whose O vacancies were 0.3 and 0.9 eV too high."}, "notes": ["It is in a supercell of 77 atoms that repeats every 12.0 Å.", "In the compound the chemical potential of F is at most its element's, and wherever it is lower, the vacancy costs less by as much.", "Only the neutral defect was calculated, though in a crystal with a gap a charged one may cost less.", "The values leave out spin–orbit coupling.", "The remaining notes are on the crystal's structure and ground state.", "The gap in r²SCAN is typically 20 to 30% too narrow, by our tests."], "values": {"formation_energy_with_its_atom_put_in_its_element_eV": 4.88, "the_same_with_no_atom_moved_eV": 5.14, "element_as": "F₂ molecules", "change_of_net_moment_muB": 1.0}, "structure": {"cell": {"a": 11.953, "c": 4.64}, "sites": [["Sn", "9b", 0.0962, 0.5488, 0], ["P", "3a", 0, 0, 0.8362], ["O", "3a", 0, 0, 0.5008], ["O", "9b", 0.0853, 0.9447, 0.9357], ["F", "9b", 0.1315, 0.3966, 0.055]], "relaxed_in": "r²SCAN", "starting_structure": "a measured one from the Crystallography Open Database"}, "ground_state": {"method": "r²SCAN", "program": "dft", "energy_above_hull_meV_per_atom": 0, "magnetic_order": "none"}, "notes_on_the_results": {"notes": ["Relaxing moves the nearest atoms: 2 Sn by 0.42 Å inwards. The only distance that shortens by 0.4 Å or more, to under 3.6 Å, is Sn–Sn, from 4.17 to 3.31 Å.", "The crystal's gap in r²SCAN is 4.28 eV, and the vacancy leaves 1.0 electrons in it, about 1.6 eV above the valence band, and 1.0 empty states in it, about 2.8 eV above the valence band. Further empty levels lie down to about 0.2 eV under the conduction band.", "A learned potential (PET-OMat) gave DFT its first guess, and found no other low minimum by pushing the atoms around this vacancy. From the undistorted crystal, DFT reached the same energy."]}, "run_times": {"this_property": ["The learned potential PET-OMat, relaxations of a supercell with a vacancy (76 atoms, 1 defect position): 2.4 min on 16 vCPUs (AMD EPYC).", "r²SCAN relaxation in a fixed cell, 5 runs (9 k-points): from 49 s (77 atoms, 7 steps) to 71 s (76 atoms, spin-polarised, 4 steps) on 16 vCPUs (AMD EPYC), summing to 5.2 min.", "r²SCAN single point, 6 runs (76 atoms, spin-polarised): from 45 s (9 k-points) to 73 s (16 k-points) on 16 vCPUs (AMD EPYC), summing to 5.9 min.", "r²SCAN single point, 2 runs (11 atoms): 12 s (63 k-points) and 13 s (112 k-points) on 4 vCPUs (AMD EPYC).", "Together these used 3.6 vCPU-hours.", "Its runs, timed or not, include those on the perfect crystal, but not any shared ones behind its element's energy."]}}